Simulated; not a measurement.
{"formula": "Sr3AgSbO6", "space_group": "R-3c", "property": "spin–orbit splittings at the band edges", "method": {"name": "r²SCAN with spin–orbit coupling", "program": "dft", "known_error": "In our tests on 11 semiconductors with no atom heavier than tellurium, r²SCAN's split-off energies were typically 5% under the measured ones (in Carrier and Wei, arXiv:cond-mat/0403409), while its gaps are usually too narrow, and its spin splittings have had only one test against measurement (Sakano et al., arXiv:1205.3005)."}, "notes": ["The bands, and so the gap, were made self-consistent with spin–orbit coupling, with no atom moved.", "The crystal has an inversion, which with time reversal keeps every level twofold, so no band's spins are split.", "Coordinates of k are in the reciprocal axes of the conventional cell.", "The remaining notes are on the crystal's structure and ground state.", "r²SCAN puts Cu's and Ag's filled d levels too high, so such a compound's gap is typically 0.8 to 1.5 eV too narrow, and can close."], "structure": {"cell": {"a": 9.722, "c": 11.971}, "sites": [["Ag", "6a", 0, 0, 0.25], ["Sr", "18e", 0.348, 0, 0.25], ["Sb", "6b", 0, 0, 0], ["O", "36f", 0.0246, 0.1811, 0.4048]], "relaxed_in": "r²SCAN", "starting_structure": "a guess, made by putting other elements into another crystal's structure, and relaxing or resizing it with learned potentials"}, "values": {"r²SCAN_gap_without_the_coupling_eV": 2.47, "r²SCAN_gap_with_the_coupling_eV": 2.42, "valence_top_at": "near k = (0, 0, 0.88)", "conduction_bottom_at": "Γ", "valence_spin_splitting_meV": 0, "valence_spin_splitting_coefficient_α_eV_Å": 0, "conduction_spin_splitting_meV": 0, "conduction_spin_splitting_coefficient_α_eV_Å": 0}, "ground_state": {"method": "r²SCAN", "program": "dft", "energy_above_hull_meV_per_atom": 0, "magnetic_order": "none"}, "notes_on_the_results": {"notes": ["Without the coupling, neither edge is a threefold level that lies clear of the other bands, so no split-off energy is given."]}, "run_times": {"this_property": ["r²SCAN+SOC single point with band energies (22 atoms, 32 k-points, with a search for the band edges over many further k-points): 19 s on 16 vCPUs (AMD EPYC)."]}}